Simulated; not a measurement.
{"formula": "PdSe2", "space_group": "Pbca", "property": "the optical frequencies, with the atoms that move in each", "method": {"name": "lattice dynamics at Γ, starting from the crystal as relaxed in B3LYP", "program": "our DFT code", "run_in": "B3LYP", "as_run": ["Our DFT code calculated the vibrations at Γ by perturbation theory in B3LYP, for the relaxed crystal. The force constants come from a coarser k-mesh than usual, and are corrected by the change that r²SCAN shows between the two."], "in_general": "The harmonic frequencies at the zone centre of the primitive cell are calculated in the ground state's own method and magnetic order, for a metal or an insulator. They leave out the longitudinal shift, anharmonicity and the rest of the zone, so they can't show that a crystal is stable. Against 15 or more crystals' measurements, r²SCAN's and HSE06's highest frequency was typically 2 or 3% off, more if soft. Our DFT code gives the force constants, or VASP the forces on displaced atoms, from which our own scripts take them. The scripts impose the crystal's symmetry and the acoustic sum rule, and find the modes."}, "notes": ["Our DFT code calculated the vibrations at Γ by perturbation theory in B3LYP, for the relaxed crystal. The force constants come from a coarser k-mesh than usual, and are corrected by the change that r²SCAN shows between the two."], "caution": "Some of these results are doubtful; see the notes after them.", "values": {"lowest_optical_vibration_at_Γ_in_cm⁻¹": 1, "highest_vibration_at_Γ_without_the_longitudinal_shift_in_cm⁻¹": 269}, "structure": {"cell": {"a": 5.8, "b": 5.954, "c": 14.144}, "sites": [["Pd", "4a", 0, 0, 0], ["Se", "8c", 0.1098, 0.1182, 0.4479]], "relaxed_in": "B3LYP", "starting_structure": "a measured one from the Crystallography Open Database"}, "notes_on_the_results": {"notes": ["Optical vibrations at Γ in cm⁻¹, each with the element that has the largest share of its kinetic energy: 1 (60% Se), 1 (60% Se), 3 (60% Se), 94 (76% Pd), 94 (76% Pd), 98 (85% Se), 98 (85% Se), 122 (64% Se), 122 (63% Se), 136 (54% Se), 136 (54% Se), 140 (100% Se), 140 (100% Se), 140 (57% Pd), 140 (57% Pd), 142 (100% Se), 142 (100% Se), 203 (100% Se), 203 (100% Se), 204 (64% Pd), 204 (64% Pd), 216 (100% Se), 216 (100% Se), 216 (67% Pd), 216 (67% Pd), 244 (59% Pd), 244 (59% Pd), 247 (58% Pd), 247 (58% Pd), 258 (100% Se), 258 (100% Se), 269 (100% Se), 269 (100% Se). In a polar crystal these are the transverse frequencies.", "The lowest frequency is too near zero to tell whether the crystal would distort, since for such a vibration a real one under 20 cm⁻¹ can't be told from an imaginary one.", "Each element's frequency in cm⁻¹, if one of its atoms moved in every primitive cell, all in step, with the other atoms held, as a root mean square over sites and directions: Pd 164 and Se 179. The root mean square of all the frequencies at Γ, with the three acoustic ones as zero, is 174 cm⁻¹."], "on_the_method": {"caveats": ["The lowest frequency is too near zero to tell whether the crystal would distort, since for such a vibration a real one under 20 cm⁻¹ can't be told from an imaginary one.", "Its layers, chains or molecules are all but unbound in this functional, so its volume probably depends on where the relaxation stopped."]}}, "run_times": {"this_calculation": ["Our DFT code, B3LYP DFPT Γ-point phonons with their ground state (12 atoms, 8 k-points): 14 min on 16 vCPUs (Intel Xeon).", "Our DFT code, r²SCAN DFPT Γ-point phonons with their ground state, 2 runs (12 atoms): 75 s (8 k-points) and 2.4 min (32 k-points) on 16 vCPUs (AMD EPYC).", "Together these used 4.6 vCPU-hours."]}}